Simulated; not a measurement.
{"formula": "MgCo6Ga6", "space_group": "Immm", "property": "relaxed structure and formation energy", "method": {"name": "r²SCAN", "program": "dft", "known_error": "On magnetic metals in our tests, it missed measured formation enthalpies by 0.08 eV per atom and volumes by 2% on average. Its competing phases and elements may have used any of our builds. Put on one zero, their energies agreed within 0.13 meV per atom in nine of ten, but about one magnetic run in fifty ended in another state."}, "notes": ["A learned potential took the relaxation's first steps, and DFT finished it. No distortion of lower symmetry was looked for, except any that an order of spins or orbitals brings, so the crystal may be unstable against one.", "The hull is built from a list of measured and predicted phases of these elements, in the same method. Most of those were relaxed by a learned potential and then loosely by DFT, which in a few left the potential's cell as it was.", "In our tests the cohesive energies of 22 transition metals missed by 0.4 eV per atom on average, and a compound carries its elements' errors in proportion.", "The states at the Fermi level are averaged over about 0.1 eV.", "A label such as Co1 counts that element's sites, in the structure's order.", "The formation energy is relative to hcp Mg, ferromagnetic fcc Co (lower in r²SCAN than its usual form) and α-Ga.", "Our list of phases has no other structure of this formula, so none was compared.", "r²SCAN puts the magnetic metals Cr, Fe and Co too low in energy beside many of their compounds, so one that has been made can seem unstable, most of all where that element is among its competing phases. In our tests, the formation energies of CoSb, Co₂P, Zr₂Co, HfCo₂, FeGe, FeSi and Cr₃Si lay about 0.1 to 0.2 eV per atom above measured ones, but those of Pt's alloys with Cr or Fe (CrPt₃, FePt, FePt₃ and Fe₃Pt) lay about as far below.", "r²SCAN can give a metal moments that are too large, or that the real one lacks, and can choose the wrong order."], "structure": {"cell": {"a": 4.925, "b": 8.3, "c": 8.504}, "sites": [["Mg", "2a", 0, 0, 0], ["Co", "4h", 0, 0.2587, 0.5], ["Co", "8k", 0.25, 0.25, 0.25], ["Ga", "4g", 0, 0.3406, 0], ["Ga", "4i", 0, 0, 0.3425], ["Ga", "4j", 0.5, 0, 0.1802]], "relaxed_in": "r²SCAN", "before_relaxation": {"source": "a calculated one from the Alexandria database", "space_group": "Immm", "cell": {"a": 5.005, "b": 8.069, "c": 8.602}, "sites": [["Mg", "2a", 0, 0, 0], ["Co", "4h", 0, 0.2584, 0.5], ["Co", "8k", 0.25, 0.25, 0.25], ["Ga", "4g", 0, 0.3311, 0], ["Ga", "4i", 0, 0, 0.3405], ["Ga", "4j", 0.5, 0, 0.1767]]}}, "values": {"formation_energy_eV_per_atom": -0.162, "energy_above_hull_meV_per_atom": 29, "cohesive_energy_eV_per_atom": 3.79, "band_gap_eV": 0.0, "states_at_fermi_level_per_eV_per_atom": 0.43, "unenhanced_sommerfeld_coefficient_mJ_per_K2_per_mol_of_atoms": 1.02, "density_g_per_cm3": 7.61, "volume_Å3_per_atom": 13.37, "magnetic_order": "ferromagnetic", "kind_of_order_is_decided_in_this_method": true, "net_moment_μB_per_formula_unit": 9.09, "dimensions_of_bonding": 3, "is_polar": false, "nearest_neighbours_Å": {"Co–Co": 2.46, "Co–Ga": 2.48, "Mg–Ga": 2.83}, "neighbours": {"Mg": "8 Ga (2 at 2.83, 4 at 2.90 and 2 at 2.91 Å) and 12 Co (4 at 3.17 and 8 at 3.22 Å)", "Co1": "4 Co at 2.46 Å, 6 Ga (2 at 2.52, 2 at 2.53 and 2 at 2.60 Å) and 2 Mg at 3.17 Å [distorted icosahedron]", "Co2": "4 Co at 2.46 Å, 6 Ga (2 at 2.48, 2 at 2.54 and 2 at 2.57 Å) and 2 Mg at 3.22 Å [distorted icosahedron]", "Ga1": "6 Co (4 at 2.57 and 2 at 2.60 Å), 7 Ga (1 at 2.65, 2 at 3.02 and 4 at 3.10 Å) and 1 Mg at 2.83 Å", "Ga2": "6 Co (2 at 2.53 and 4 at 2.54 Å), 7 Ga (1 at 2.68, 2 at 2.82 and 4 at 3.10 Å) and 1 Mg at 2.91 Å", "Ga3": "6 Co (4 at 2.48 and 2 at 2.52 Å), 5 Ga (2 at 2.82, 2 at 3.02 and 1 at 3.07 Å) and 2 Mg at 2.90 Å"}, "lowest_mixture_of_other_formulas": [{"formula": "CoGa", "space_group": "Pm-3m", "share_of_atoms": 0.769, "formation_energy_eV_per_atom": -0.189, "structure_is_from": "the Materials Project"}, {"formula": "MgCoGa", "space_group": "Imma", "share_of_atoms": 0.231, "formation_energy_eV_per_atom": -0.197, "structure_is_from": "OQMD"}], "energy_above_that_mixture_meV_per_atom": 29}, "run_times": {"relaxation_and_ground_state": ["The learned potential PET-OMat, first guess at the structure, which DFT may not use (13 atoms): 10 s on 4 vCPUs (Intel Xeon).", "r²SCAN single point, 2 runs (13 atoms): 20 s (256 k-points, light settings) and 24 s (72 k-points, spin-polarised) on 4 vCPUs (Intel Xeon).", "r²SCAN single point, 17 runs (spin-polarised): from 14 s (13 atoms, 256 k-points, light settings) to 2.5 min (52 atoms, 144 k-points) on 16 vCPUs (Intel Xeon), summing to 14 min.", "r²SCAN relaxation, 8 runs (spin-polarised): from 44 s (13 atoms, 256 k-points, 6 steps) to 4.0 min (52 atoms, 144 k-points, 4 steps) on 16 vCPUs (Intel Xeon), summing to 12 min.", "r²SCAN single point with band energies (13 atoms, 576 k-points, bands at 228 k-points, spin-polarised): 60 s on 16 vCPUs (Intel Xeon).", "Together these used 7.5 vCPU-hours."]}}